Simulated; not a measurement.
{"material": "amorphous SiO₂/largely crystalline HfO₂ with an oxide layer of 50% Nb and 50% Tb", "family": "dipole layers between amorphous silica and largely crystalline hafnia", "design": {"dopant": "Nb", "codopant": "Tb", "share": 50}, "added_cations_1e14_per_cm2": {"Nb": 3.63, "Tb": 3.63}, "method": "Learned potentials made this structure. NEP89 quenched the two films, and PET-MAD relaxed them, and then, with every mass set to 25 u, melted the middle of the stack at 5000 K, held it at 3200 K for 4.5 ps, cooled it to 1400 K in 9 ps and then to 100 K, and relaxed it. r²SCAN in our DFT code at 500 eV (PAW, Γ point, dipole correction) then relaxed it for up to 12 steps, towards 0.12 eV/Å. Atoms tagged 0 stayed where the potentials put them, and those tagged 2 moved as one body. The undoped stacks' and crystalline oxides' values were calculated beforehand in our DFT code, with the same PAW files. A threshold shift is the vacuum step of a blank, which is the same stack with a layer of HfO₂, less this stack's. The learned potential is poor for open 4f shells, so it melted Y in place of Tb, and only the DFT relaxation tells the two apart. There Tb is trivalent, with its 4f electrons held in the core, so their levels are left out of the gap.", "check_against_measurements": "This method missed its check: for six elements, differences between mean shifts were 0.32 V off, where 0.25 was allowed and predicting no change gives 0.44. That supports a large change's direction, and not its size. The other quantities are unchecked. No measured shift was compared for Nb. No measured shift was compared for Tb.", "limits": "There is no silicon channel, gate metal or fixed charge, and the layer was put at the interface by hand. The potentials have no explicit long-range electrostatics. PET-MAD's energies favour large dipoles more than r²SCAN's do, so it probably exaggerates differences between layers. The slab's free faces can set its gap. The melt's height is fixed by an assumed volume for each oxide, which the added thickness mostly repeats.", "note": "This is one small glass. Its step scatters from glass to glass by 0.6 to 1.2 V, depending on the layer, so only the mean of many is a prediction. A state's shares are as our DFT code divides it among the atoms, and another division would give other shares.", "caution": "Some of these results are doubtful; see the notes after them.", "zero_of_the_shifts": "The blank only adds HfO₂ to HfO₂, which should shift nothing, yet its vacuum step lies 0.26 ± 0.05 V from that of the stack with no layer, for an unknown cause. So the zero of these shifts is unsure by about that much, and those from the blank were mostly more negative than the measured ones. This layer's mean shift is negative from the blank and positive from the stack with no layer, so the calculation doesn't show which way it moves a threshold.", "threshold_shift_of_all_cells_V": {"mean": -0.138, "standard_error": 0.072, "cells": 128, "mean_from_the_stack_with_no_layer": 0.127}, "r2SCAN": {"vacuum_step_hafnia_less_silica_eV": -0.277, "slab_gap_eV": 2.877, "highest_filled_state_shares": {"Si": 0.0, "O": 0.95, "Hf": 0.05, "Tb": 0.01, "Nb": 0.0}, "lowest_empty_state_shares": {"Si": 0.03, "O": 0.31, "Hf": 0.0, "Tb": 0.0, "Nb": 0.66}, "threshold_shift_V": -0.97, "largest_force_left_eV_per_angstrom": 0.112, "dopants": {"Nb": {"effective_coordination_number": 4.46, "oxygen_bond_angstrom": 1.911, "share_of_its_oxygens_on_Si": 0.39, "share_of_its_oxygens_on_Hf": 0.39}, "Tb": {"effective_coordination_number": 4.28, "oxygen_bond_angstrom": 2.237, "share_of_its_oxygens_on_Si": 0.24, "share_of_its_oxygens_on_Hf": 0.59}}, "Si_O_Si_bridges": 41, "oxygens_on_one_Si": 14, "O_O_bonds": 0}, "structure_from_the_learned_potentials": {"cell_angstrom": [10.5, 10.5, 30.0], "elements": "Si O O O O O O Si O Si O O Si O Si Si O O O O O O O Si O Si Si Si O Si O O Si O Si O O O Si Si O O O O O O Si Si O O O O O O Si Si O O O O O Si Si O O O O Si O Si O Si Hf O O Hf O O Hf Hf Hf O O Hf O O Hf O O O O O O Hf Hf O O Hf O O O O O O O O Hf O O Hf O O Hf Hf O O Hf O O O O O O Hf O Hf O O O Hf O O O Hf Hf Hf Hf O O O O O Hf Hf O O O Tb O O O O Nb Nb Tb O O O O O O O Tb O Tb Nb O Nb", "tags": "111010101010111010011001010101100011111010010110000111001101001101000001211112221112221121212212111211121112221221221211222121111212212121212222111111111111111111111111", "positions_angstrom": [[7.217, 3.837, 11.969], [0.447, 2.214, 14.903], [8.411, 6.626, 13.852], [4.388, 4.452, 6.285], [3.856, 9.101, 9.693], [7.135, 4.186, 6.218], [2.352, 2.349, 12.164], [8.097, 5.47, 6.593], [6.92, 2.255, 12.359], [2.338, 1.19, 6.029], [6.374, 1.209, 10.039], [5.652, 2.505, 7.662], [5.099, 8.061, 9.733], [7.571, 6.444, 10.202], [4.364, 6.567, 15.715], [0.326, 8.301, 8.654], [8.384, 8.21, 11.826], [5.387, 7.601, 8.263], [7.51, 8.94, 7.196], [6.892, 10.274, 12.413], [0.548, 6.696, 13.195], [2.685, 3.723, 7.997], [7.8, 0.941, 7.787], [0.81, 2.708, 11.466], [9.202, 10.196, 5.641], [6.201, 1.005, 11.627], [0.176, 9.542, 5.972], [9.899, 7.08, 14.247], [9.549, 5.746, 5.893], [3.25, 1.385, 11.18], [10.184, 6.347, 10.841], [5.148, 8.707, 6.001], [6.307, 1.23, 8.434], [0.181, 9.492, 7.586], [2.574, 9.137, 10.641], [4.602, 1.047, 11.986], [9.371, 8.272, 9.377], [4.716, 6.758, 10.612], [7.352, 5.116, 9.309], [5.132, 10.328, 6.257], [8.515, 4.065, 12.887], [1.743, 5.409, 6.057], [5.978, 4.854, 8.499], [9.879, 8.643, 14.763], [0.517, 6.892, 7.864], [3.549, 1.972, 9.711], [0.822, 5.809, 11.874], [0.481, 6.482, 6.29], [0.49, 7.967, 5.504], [2.345, 2.781, 5.572], [3.814, 0.568, 5.712], [6.315, 8.866, 10.409], [1.384, 8.452, 9.846], [10.208, 1.77, 12.096], [2.765, 4.144, 6.427], [6.256, 7.944, 6.932], [7.448, 3.895, 10.375], [5.737, 7.857, 12.786], [8.501, 5.274, 8.169], [2.223, 0.15, 11.022], [6.557, 0.323, 5.594], [7.849, 10.387, 6.525], [6.836, 8.701, 11.947], [2.967, 8.485, 12.088], [1.267, 0.123, 5.4], [1.071, 2.563, 9.841], [5.297, 0.058, 7.883], [2.272, 2.344, 8.743], [1.971, 1.234, 7.613], [5.749, 4.013, 7.108], [7.004, 6.656, 6.313], [8.904, 7.31, 10.575], [9.927, 2.242, 24.165], [1.67, 2.176, 18.69], [4.408, 5.032, 19.292], [1.24, 6.158, 17.019], [1.999, 9.576, 18.742], [3.529, 3.991, 24.592], [2.087, 7.489, 23.07], [4.678, 5.739, 24.158], [2.862, 5.849, 20.362], [1.562, 5.863, 18.953], [2.019, 0.552, 20.945], [9.925, 5.741, 24.174], [5.927, 5.74, 22.573], [5.969, 0.489, 24.539], [7.474, 2.399, 16.927], [1.747, 8.008, 16.34], [8.777, 7.492, 24.6], [4.421, 2.388, 19.105], [8.781, 0.498, 24.6], [7.213, 0.354, 20.999], [8.778, 3.99, 24.595], [4.676, 9.236, 24.164], [8.498, 10.326, 19.436], [0.677, 9.234, 22.588], [10.104, 7.138, 17.958], [4.068, 3.766, 17.585], [9.56, 8.673, 20.071], [0.72, 3.993, 24.538], [7.131, 7.471, 21.004], [4.564, 7.292, 20.382], [9.14, 9.917, 17.517], [3.205, 9.238, 22.776], [9.897, 4.021, 20.13], [4.208, 10.377, 17.592], [7.269, 5.173, 14.399], [8.456, 2.242, 22.776], [0.721, 0.491, 24.538], [7.342, 7.491, 23.066], [1.593, 0.52, 16.437], [3.529, 7.489, 24.591], [9.928, 9.24, 24.175], [6.139, 5.726, 20.275], [8.455, 9.243, 22.789], [3.201, 5.74, 22.775], [3.164, 0.717, 19.211], [0.684, 2.24, 22.583], [7.26, 1.593, 18.812], [9.503, 2.198, 17.349], [0.675, 5.744, 22.586], [3.208, 2.238, 22.781], [5.97, 3.996, 24.538], [6.018, 1.991, 20.36], [3.53, 0.487, 24.594], [5.687, 8.932, 20.535], [0.588, 4.224, 11.937], [3.686, 6.564, 14.202], [6.708, 3.852, 20.885], [7.343, 0.492, 23.072], [1.872, 7.593, 20.967], [8.454, 5.742, 22.785], [5.969, 7.486, 24.534], [0.587, 2.596, 20.446], [7.34, 3.992, 23.066], [0.896, 9.337, 20.419], [4.676, 2.239, 24.171], [6.711, 9.258, 18.853], [5.93, 2.246, 22.588], [4.487, 8.076, 16.308], [0.719, 7.492, 24.548], [5.93, 9.235, 22.581], [2.091, 3.989, 23.066], [2.092, 0.488, 23.067], [8.062, 3.596, 15.357], [2.148, 4.004, 20.973], [4.691, 0.237, 20.447], [2.513, 1.538, 14.516], [10.093, 0.781, 20.145], [6.12, 4.782, 12.714], [3.369, 5.644, 16.663], [7.115, 0.858, 15.834], [9.367, 8.311, 16.629], [3.954, 6.934, 12.375], [9.002, 2.131, 13.849], [7.589, 5.764, 19.041], [2.427, 5.956, 11.652], [7.64, 7.932, 16.378], [5.834, 3.507, 17.012], [5.788, 5.869, 15.495], [3.048, 2.714, 16.198], [10.208, 6.322, 15.641], [9.476, 6.168, 19.863], [0.895, 4.198, 16.866], [6.173, 9.549, 16.755], [2.802, 9.537, 16.494], [3.398, 10.104, 14.834], [0.741, 2.384, 16.873]]}, "structure_after_r2SCAN": {"cell_angstrom": [10.5, 10.5, 30.0], "elements": "Si O O O O O O Si O Si O O Si O Si Si O O O O O O O Si O Si Si Si O Si O O Si O Si O O O Si Si O O O O O O Si Si O O O O O O Si Si O O O O O Si Si O O O O Si O Si O Si Hf O O Hf O O Hf Hf Hf O O Hf O O Hf O O O O O O Hf Hf O O Hf O O O O O O O O Hf O O Hf O O Hf Hf O O Hf O O O O O O Hf O Hf O O O Hf O O O Hf Hf Hf Hf O O O O O Hf Hf O O O Tb O O O O Nb Nb Tb O O O O O O O Tb O Tb Nb O Nb", "tags": "111010101010111010011001010101100011111010010110000111001101001101000001211112221112221121212212111211121112221221221211222121111212212121212222111111111111111111111111", "positions_angstrom": [[7.206, 3.869, 12.018], [0.479, 2.243, 14.999], [8.428, 6.644, 13.932], [4.388, 4.452, 6.285], [3.859, 9.116, 9.685], [7.135, 4.186, 6.218], [2.343, 2.358, 12.16], [8.097, 5.47, 6.593], [6.862, 2.296, 12.375], [2.338, 1.19, 6.029], [6.385, 1.232, 10.035], [5.652, 2.505, 7.662], [5.09, 8.062, 9.739], [7.588, 6.467, 10.192], [4.389, 6.623, 15.791], [0.326, 8.301, 8.654], [8.369, 8.233, 11.844], [5.387, 7.601, 8.263], [7.51, 8.94, 7.196], [6.891, 10.308, 12.391], [0.543, 6.648, 13.315], [2.685, 3.723, 7.997], [7.8, 0.941, 7.787], [0.802, 2.714, 11.473], [9.202, 10.196, 5.641], [6.188, 1.041, 11.624], [0.176, 9.542, 5.972], [9.906, 7.106, 14.358], [9.549, 5.746, 5.893], [3.226, 1.385, 11.178], [10.202, 6.412, 10.927], [5.148, 8.707, 6.001], [6.307, 1.23, 8.434], [0.181, 9.492, 7.586], [2.58, 9.139, 10.64], [4.586, 1.028, 11.958], [9.379, 8.275, 9.387], [4.685, 6.784, 10.636], [7.353, 5.13, 9.322], [5.132, 10.328, 6.257], [8.504, 4.072, 12.942], [1.743, 5.409, 6.057], [5.978, 4.854, 8.499], [9.878, 8.668, 14.851], [0.517, 6.892, 7.864], [3.544, 1.969, 9.708], [0.817, 5.819, 11.959], [0.481, 6.482, 6.29], [0.49, 7.967, 5.504], [2.345, 2.781, 5.572], [3.814, 0.568, 5.712], [6.315, 8.87, 10.398], [1.401, 8.443, 9.828], [10.205, 1.793, 12.137], [2.765, 4.144, 6.427], [6.256, 7.944, 6.932], [7.443, 3.94, 10.419], [5.73, 7.906, 12.794], [8.501, 5.274, 8.169], [2.203, 0.151, 10.998], [6.557, 0.323, 5.594], [7.849, 10.387, 6.525], [6.824, 8.735, 11.942], [2.975, 8.494, 12.082], [1.267, 0.123, 5.4], [1.066, 2.565, 9.84], [5.297, 0.058, 7.883], [2.272, 2.344, 8.743], [1.971, 1.234, 7.613], [5.749, 4.013, 7.108], [7.004, 6.656, 6.313], [8.911, 7.334, 10.606], [9.929, 2.281, 24.309], [1.681, 2.228, 18.814], [4.434, 5.094, 19.415], [1.276, 6.196, 17.142], [2.023, 9.621, 18.875], [3.531, 4.03, 24.735], [2.088, 7.529, 23.214], [4.679, 5.778, 24.302], [2.882, 5.897, 20.505], [1.646, 5.864, 19.047], [2.046, 0.594, 21.075], [9.927, 5.78, 24.317], [5.929, 5.779, 22.717], [5.971, 0.528, 24.683], [7.499, 2.445, 17.031], [1.75, 8.067, 16.481], [8.779, 7.532, 24.744], [4.436, 2.439, 19.236], [8.782, 0.537, 24.743], [7.238, 0.396, 21.123], [8.78, 4.029, 24.739], [4.678, 9.276, 24.307], [8.528, 10.387, 19.556], [0.678, 9.274, 22.732], [10.144, 7.163, 18.104], [4.102, 3.832, 17.731], [9.574, 8.741, 20.193], [0.722, 4.032, 24.682], [7.16, 7.504, 21.142], [4.578, 7.346, 20.535], [9.127, 9.949, 17.624], [3.206, 9.277, 22.92], [9.92, 4.068, 20.284], [4.23, 10.407, 17.725], [7.278, 5.196, 14.47], [8.458, 2.282, 22.92], [0.722, 0.531, 24.682], [7.344, 7.531, 23.21], [1.621, 0.569, 16.558], [3.53, 7.529, 24.734], [9.929, 9.28, 24.319], [6.157, 5.759, 20.413], [8.457, 9.283, 22.933], [3.203, 5.779, 22.918], [3.188, 0.762, 19.346], [0.685, 2.28, 22.726], [7.256, 1.632, 18.908], [9.528, 2.252, 17.441], [0.677, 5.784, 22.73], [3.209, 2.278, 22.925], [5.972, 4.036, 24.682], [6.037, 2.021, 20.488], [3.531, 0.527, 24.738], [5.718, 8.969, 20.688], [0.572, 4.235, 11.921], [3.71, 6.649, 14.274], [6.699, 3.886, 21.015], [7.345, 0.532, 23.215], [1.857, 7.621, 21.09], [8.456, 5.782, 22.929], [5.97, 7.525, 24.678], [0.61, 2.651, 20.593], [7.342, 4.032, 23.21], [0.914, 9.385, 20.559], [4.677, 2.279, 24.314], [6.74, 9.292, 19.003], [5.931, 2.285, 22.732], [4.519, 8.124, 16.398], [0.721, 7.531, 24.692], [5.932, 9.275, 22.725], [2.093, 4.028, 23.209], [2.094, 0.528, 23.211], [8.059, 3.63, 15.429], [2.168, 4.048, 21.113], [4.715, 0.273, 20.564], [2.557, 1.61, 14.625], [10.119, 0.837, 20.266], [6.12, 4.825, 12.763], [3.407, 5.698, 16.743], [7.124, 0.918, 15.933], [9.415, 8.328, 16.755], [3.966, 6.943, 12.429], [9.042, 2.151, 13.956], [7.608, 5.796, 19.187], [2.426, 5.96, 11.757], [7.697, 7.918, 16.522], [5.848, 3.553, 17.124], [5.806, 5.909, 15.559], [3.063, 2.77, 16.343], [10.211, 6.384, 15.773], [9.486, 6.242, 20.05], [0.9, 4.247, 16.943], [6.237, 9.578, 16.91], [2.832, 9.585, 16.619], [3.413, 10.161, 14.953], [0.78, 2.432, 17.002]]}, "notes_on_the_results": {"known_limit": "Where our DFT code holds a lanthanide's 4f shell in the core, it uses pslibrary's PAW files with an added f projector. That projector was set by agreement with VASP, so a repeat in VASP isn't wholly independent. "}, "run_times": ["melt and quench of 2 cells with the learned potential PET-MAD, 64 runs (168 atoms): 2,110 to 5,756 s each on 4 vCPUs (AMD EPYC, Intel Xeon).", "r²SCAN relaxation in our DFT code, 128 runs (168 atoms): 141 to 1,227 s each on 16 vCPUs (AMD EPYC, Intel Xeon).", "HSE06 single point in our DFT code, 4 runs (168 atoms): 643 to 1,823 s each on 16 vCPUs (AMD EPYC, Intel Xeon)."]}